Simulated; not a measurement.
{"formula": "LiBr", "space_group": "Fm-3m", "property": "a first look at the mean thermal expansion and, from orthorhombic up, each axis's", "method": {"name": "quasi-harmonic phonons in a learned potential, starting from the crystal as relaxed in r²SCAN", "program": "the learned potential PET-OMat", "settings": {"potential": "PET-OMat"}, "run_in": "PET-OMat", "in_general": "The potential, not DFT, relaxes the crystal, whose phonons are calculated with it pulled and pushed. Grüneisen's relation gives the expansion, at the volume of 0 K. A potential's phonons can change erratically with strain. Which axis expands most is often wrong. The potential gives the forces and stresses. Our own scripts relax the crystal and take its compliance and force constants by finite differences, phonopy interpolates those, and the scripts sum over the modes."}, "values": {"mean_linear_thermal_expansion_at_300_K_by_a_learned_potential_in_10⁻⁶/K": null, "mean_linear_thermal_expansion_from_300_to_1000_K_by_a_learned_potential_in_10⁻⁶/K": null, "mean_Grüneisen_parameter_at_300_K_by_a_learned_potential": null, "thermal_pressure_coefficient_at_300_K_by_a_learned_potential_in_MPa/K": null, "Reuss_bulk_modulus_at_300_K_by_a_learned_potential_in_GPa": null, "heat_capacity_at_constant_pressure_at_300_K_by_a_learned_potential_in_J/(K·mol_of_atoms)": null, "thermal_expansion_along_a_at_300_K_by_a_learned_potential_in_10⁻⁶/K": null, "thermal_expansion_along_b_at_300_K_by_a_learned_potential_in_10⁻⁶/K": null, "thermal_expansion_along_c_at_300_K_by_a_learned_potential_in_10⁻⁶/K": null}, "structure": {"cell": {"a": 5.481}, "sites": [["Li", "4a", 0, 0, 0], ["Br", "4b", 0.5, 0.5, 0.5]], "relaxed_in": "r²SCAN", "starting_structure": "a measured one from the Crystallography Open Database"}, "notes_on_the_results": {"notes": ["Thermal expansion, quasi-harmonic to first order, in the learned potential PET-OMat, which learned PBE. The potential itself relaxed the crystal, to 20.88 Å³ per atom, and every value here is for that structure, which DFT didn't relax. The expansion isn't settled, since some modes change so steeply with strain that the approximation fails by 300 K, as it does near a soft mode or in a very anharmonic crystal. Taken at face value it gives a mean linear coefficient of 62.6 × 10⁻⁶/K. The numbers that follow may be far off, and aren't counted as results. The phonons are on a dense mesh, with the crystal pulled and pushed a little. It leaves out electrons, spins, defects, melting and other changes of phase, and any anharmonicity beyond the modes' shift with strain.", "At 300 K the mean linear coefficient is 62.6 × 10⁻⁶/K. The mean coefficient is 47.3 at 100 K and 59.6 at 200 K. By 400 K its mean length has changed by over 1.7%, beyond which this first-order theory isn't trusted. At face value, and if the crystal stays solid, it gives an average of 64.4 from 300 to 1000 K, which isn't counted as a result. The modes and the stiffness are kept as at 0 K, so a real crystal's coefficient usually rises further when hot.", "At 300 K the coefficient is the mean Grüneisen parameter, 2.35, times the heat capacity, 1.86 J/(K cm³), over three times the bulk modulus, 23.3 GPa by Reuss's bound, all at the volume that zero-point motion gives at 0 K. The first two multiply to the thermal pressure coefficient, by which the pressure rises at fixed volume: 4.38 MPa/K.", "The lower half of the modes, at 80 cm⁻¹ on average and with 98% of their kinetic energy on Br, have a Grüneisen parameter of 1.85, and add 25.3 × 10⁻⁶/K to the mean coefficient. For the upper half (195 cm⁻¹, 98% on Li) those are 2.89 and 37.2.", "Zero-point motion changes the static crystal's volume by +1.86%, and warming to 300 K by a further +4.29%. That takes the bulk modulus from the static crystal's 25.3 GPa to 19.0. The heat capacity at 300 K is 23.9 J/(K·mol of atoms) at constant volume, and 27.0 at constant pressure."]}, "run_times": {"this_calculation": ["The learned potential PET-OMat, relaxation (2 atoms): 8 s on 4 vCPUs (AMD EPYC).", "The learned potential PET-OMat, relaxation, and quasi-harmonic phonons in supercells (2-atom unit cell): 30 s on 4 vCPUs (AMD EPYC).", "Together these used 2.5 vCPU-minutes."]}}